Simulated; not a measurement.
{"material": "amorphous Ti₀.₇Hf₀.₃O₁.₄₅N₀.₃₆ on InGaSb₂", "family": "amorphous insulators on silicon, germanium and other cubic channels", "design": {"channel": "InGaSb2", "host": "Ti", "guest": "Hf", "share": 0.3, "nitrogen": 0.2}, "what": "one periodic stack of amorphous Ti₀.₇Hf₀.₃O₁.₄₅N₀.₃₆ and InGaSb₂(001), with two interfaces", "formula": "Ga24Hf18In24Ti42N24O96Sb40", "method": "A stack is periodic, with two abrupt interfaces on InGaSb₂(001), and has no native oxide, interlayer, hydrogen or fixed charge. Both of the channel's faces end in Ga and In. The insulator has just enough extra anions to take the electrons of the faces' cut bonds. The channel is an unstrained, ordered cell of eight atoms, and not a random alloy. The insulator was melted and quenched between the faces by the learned potential PET-MAD, with every mass set to 25 u, under restraints that keep the channel whole, its back bonds free of anions, the anions apart and the film unpolarised. Then r²SCAN relaxed it for up to about eight steps at one k-point, with the channel's inner planes held, and lined up the two sides by the potentials at their atoms. The insulator's edges are medians over 6 cells of the glass alone, which PET-MAD quenched and r²SCAN relaxed. They are from PBE0 with 1/ε∞ of exact exchange, in one snapshot of PET-MAD's zero-point and 300 K vibrations. The channel's edges are HSE06's at r²SCAN's lattice, with the valence edge raised as spin–orbit coupling raises r²SCAN's. The code is our DFT code, but for the channel's lattice and spin–orbit shift and the glass's ε∞, which are VASP's.", "check_against_measurements": {"summary": "This method failed its check, against internal photoemission from one group on 12 channels and photoemission from seven groups on silicon. Between channels, a change in the insulator's conduction edge over the channel's valence edge was 0.68 eV off (root mean square), where 0.5 was allowed and predicting no change gives 0.70. A change of insulator was 0.69 eV off for electrons, against 0.64, and 0.87 for holes, against 0.92. Without silica, both were about twice as far off as predicting no change. Against internal photoemission, the conduction edges of insulators other than silica lay 0.5 eV too low on silicon, on average, and 0.5 eV too high on germanium. Barriers for holes were 0.7 eV too high on average, and Al₂O₃'s and HfO₂'s on silicon 0.9 to 2.3 eV too high. Nine of the alloy channels weren't compared, SiGe among them. The channel's gap, which the barrier for electrons subtracts, is unchecked, as are the density, the permittivity and the bonds.", "properties": {}}, "caveats": ["The potential feels no long-range field, and it sets where the ions near the interface end up, and so the interface's dipole. Melting eight pairs again in r²SCAN moved their mean barriers by up to 0.7 eV, and the standard errors leave that out.", "A stack has a gap if r²SCAN gives it over 0.3 eV at its one k-point. The others are averaged in, and the mean is unsound if they are the majority.", "By our own rule, a cell is partly crystallised if its cations' strongest Bragg peak is over half a perfect crystal's. Glassy ones have 0.15 to 0.4 of it, and some lie between.", "The hybrid's gaps of these glasses can miss those of real films by about 2 eV either way. Silica's is 9.9 eV against a measured 8.9 (Afanas'ev and Stesmans, 2000)."], "caution": "Some of these results are doubtful; see the notes after them.", "this_stack": {"electron_barrier_ev": 1.354, "hole_barrier_ev": 2.246, "r2scan_gap_at_one_k_point_ev": 0.936}, "mean_of_all_stacks": {"electron_barrier_ev": 1.281, "hole_barrier_ev": 2.321, "percent_with_a_gap": 100.0}, "partly_crystallised": false, "strongest_bragg_peak_of_the_cations": 0.184, "mean_atom_of_the_channel_faces": {"bonds_to_insulator_anions": 2.188, "bonds_to_insulator_cations": 0.375, "bonds_along_the_face": 0.0, "share_with_under_four_bonds": 0.0}, "largest_force_left_ev_angstrom": 0.095, "quench_ps": 13.8, "structure_from_learned_potential": {"lattice_angstrom": [[12.697, 0.0, 0.0], [0.0, 12.697, 0.0], [0.0, 0.0, 31.965]], "sites_fractional": [["Ga", 0.9835, 0.9805, 0.4896], ["In", 0.2421, 0.277, 0.4861], ["Ga", 0.9414, 0.4901, 0.496], ["In", 0.2713, 0.7215, 0.5114], ["Ga", 0.5592, 0.0436, 0.4904], ["In", 0.7741, 0.2682, 0.4997], ["Ga", 0.5162, 0.5001, 0.4991], ["In", 0.7639, 0.7904, 0.5087], ["Sb", 0.0989, 0.4025, 0.4435], ["Sb", 0.3855, 0.1292, 0.4506], ["Sb", 0.1285, 0.8581, 0.4535], ["Sb", 0.3968, 0.6282, 0.4482], ["Sb", 0.6179, 0.3682, 0.4472], ["Sb", 0.8939, 0.1372, 0.4439], ["Sb", 0.6292, 0.883, 0.4461], ["Sb", 0.8672, 0.6449, 0.4483], ["Ga", 0.009, 0.2581, 0.3955], ["In", 0.2494, 0.9987, 0.4006], ["Ga", 0.001, 0.7499, 0.399], ["In", 0.2546, 0.5084, 0.3976], ["Ga", 0.4972, 0.2491, 0.3977], ["In", 0.7599, 0.0102, 0.3964], ["Ga", 0.5053, 0.7566, 0.3972], ["In", 0.747, 0.5032, 0.3991], ["Sb", 0.1164, 0.125, 0.3476], ["Sb", 0.3836, 0.375, 0.3476], ["Sb", 0.1164, 0.625, 0.3476], ["Sb", 0.3836, 0.875, 0.3476], ["Sb", 0.6164, 0.125, 0.3476], ["Sb", 0.8836, 0.375, 0.3476], ["Sb", 0.6164, 0.625, 0.3476], ["Sb", 0.8836, 0.875, 0.3476], ["Ga", 0.0, 0.0, 0.2979], ["In", 0.25, 0.25, 0.2979], ["Ga", 0.0, 0.5, 0.2979], ["In", 0.25, 0.75, 0.2979], ["Ga", 0.5, 0.0, 0.2979], ["In", 0.75, 0.25, 0.2979], ["Ga", 0.5, 0.5, 0.2979], ["In", 0.75, 0.75, 0.2979], ["Sb", 0.1164, 0.375, 0.2483], ["Sb", 0.3836, 0.125, 0.2483], ["Sb", 0.1164, 0.875, 0.2483], ["Sb", 0.3836, 0.625, 0.2483], ["Sb", 0.6164, 0.375, 0.2483], ["Sb", 0.8836, 0.125, 0.2483], ["Sb", 0.6164, 0.875, 0.2483], ["Sb", 0.8836, 0.625, 0.2483], ["Ga", 0.0, 0.25, 0.1986], ["In", 0.25, 0.0, 0.1986], ["Ga", 0.0, 0.75, 0.1986], ["In", 0.25, 0.5, 0.1986], ["Ga", 0.5, 0.25, 0.1986], ["In", 0.75, 0.0, 0.1986], ["Ga", 0.5, 0.75, 0.1986], ["In", 0.75, 0.5, 0.1986], ["Sb", 0.1164, 0.125, 0.149], ["Sb", 0.3836, 0.375, 0.149], ["Sb", 0.1164, 0.625, 0.149], ["Sb", 0.3836, 0.875, 0.149], ["Sb", 0.6164, 0.125, 0.149], ["Sb", 0.8836, 0.375, 0.149], ["Sb", 0.6164, 0.625, 0.149], ["Sb", 0.8836, 0.875, 0.149], ["Ga", 0.0037, 0.9934, 0.0994], ["In", 0.2424, 0.2591, 0.0981], ["Ga", 0.0082, 0.4905, 0.0984], ["In", 0.2506, 0.75, 0.1008], ["Ga", 0.5068, 0.9951, 0.0995], ["In", 0.7571, 0.2477, 0.0968], ["Ga", 0.5011, 0.5001, 0.0991], ["In", 0.734, 0.7656, 0.0985], ["Sb", 0.1159, 0.3709, 0.0388], ["Sb", 0.395, 0.1364, 0.0583], ["Sb", 0.1249, 0.8756, 0.05], ["Sb", 0.3945, 0.6386, 0.053], ["Sb", 0.6226, 0.3807, 0.0468], ["Sb", 0.883, 0.1074, 0.0485], ["Sb", 0.625, 0.8984, 0.0418], ["Sb", 0.8833, 0.6313, 0.0601], ["Ga", 0.016, 0.1945, 0.9939], ["In", 0.2905, 0.9917, 0.0094], ["Ga", 0.9767, 0.7615, 0.0083], ["In", 0.2543, 0.5288, 0.0024], ["Ga", 0.5199, 0.2361, 0.0027], ["In", 0.7329, 0.0597, 0.9805], ["Ga", 0.4771, 0.7926, 0.9998], ["In", 0.756, 0.5242, 0.0039], ["O", 0.5193, 0.5923, 0.7934], ["O", 0.1131, 0.728, 0.8696], ["Ti", 0.19, 0.1836, 0.7881], ["O", 0.1447, 0.3947, 0.7478], ["Hf", 0.1013, 0.2609, 0.7064], ["Ti", 0.4227, 0.2725, 0.8349], ["Ti", 0.98, 0.0253, 0.6768], ["N", 0.823, 0.4243, 0.5236], ["Ti", 0.6349, 0.6313, 0.7657], ["O", 0.8628, 0.9267, 0.5171], ["O", 0.1084, 0.1536, 0.6595], ["Ti", 0.7519, 0.0197, 0.6441], ["O", 0.6284, 0.1671, 0.5101], ["Ti", 0.3297, 0.2334, 0.5894], ["O", 0.7607, 0.9166, 0.8351], ["N", 0.1992, 0.7538, 0.7246], ["Hf", 0.7842, 0.4247, 0.7775], ["Ti", 0.2353, 0.8533, 0.8418], ["Ti", 0.1034, 0.6983, 0.9306], ["Ti", 0.6071, 0.6747, 0.9147], ["O", 0.9666, 0.8043, 0.5882], ["O", 0.8578, 0.4893, 0.9472], ["O", 0.4621, 0.523, 0.6539], ["O", 0.979, 0.3386, 0.8898], ["Hf", 0.3579, 0.1173, 0.7046], ["Ti", 0.9035, 0.6803, 0.6042], ["Ti", 0.7549, 0.9532, 0.7738], ["N", 0.8598, 0.9386, 0.6764], ["O", 0.5802, 0.3482, 0.6673], ["O", 0.3221, 0.5926, 0.7038], ["N", 0.588, 0.1325, 0.9693], ["Hf", 0.1703, 0.5896, 0.8372], ["Hf", 0.7643, 0.7222, 0.837], ["Ti", 0.8675, 0.3511, 0.9281], ["N", 0.443, 0.002, 0.7375], ["N", 0.0109, 0.5717, 0.6139], ["Ti", 0.7408, 0.526, 0.5502], ["Hf", 0.471, 0.1465, 0.9246], ["O", 0.3328, 0.7497, 0.6525], ["O", 0.226, 0.9772, 0.8842], ["O", 0.0492, 0.5989, 0.7921], ["Ti", 0.0401, 0.9906, 0.784], ["O", 0.9156, 0.8803, 0.9883], ["N", 0.1237, 0.4282, 0.8331], ["N", 0.2938, 0.5335, 0.7894], ["N", 0.6918, 0.0857, 0.7671], ["O", 0.3382, 0.9061, 0.8102], ["O", 0.7557, 0.9625, 0.5863], ["O", 0.9641, 0.0741, 0.8261], ["O", 0.9429, 0.168, 0.699], ["O", 0.9195, 0.4974, 0.7469], ["Ti", 0.8374, 0.6271, 0.9249], ["Ti", 0.2973, 0.679, 0.7569], ["O", 0.3399, 0.1551, 0.6438], ["N", 0.3675, 0.8726, 0.9742], ["O", 0.1248, 0.1941, 0.8551], ["N", 0.5057, 0.7069, 0.9529], ["Ti", 0.1552, 0.8871, 0.6933], ["O", 0.4115, 0.3937, 0.8738], ["O", 0.1713, 0.0443, 0.7921], ["O", 0.7045, 0.3589, 0.8252], ["O", 0.4174, 0.7571, 0.7432], ["Ti", 0.2057, 0.6677, 0.6776], ["Ti", 0.4426, 0.8888, 0.7709], ["O", 0.669, 0.9007, 0.6498], ["Hf", 0.8412, 0.0367, 0.8698], ["Ti", 0.1098, 0.4056, 0.8884], ["O", 0.8435, 0.1984, 0.8625], ["O", 0.8789, 0.0172, 0.759], ["O", 0.7945, 0.282, 0.7475], ["O", 0.6438, 0.5301, 0.5974], ["O", 0.1055, 0.5455, 0.9006], ["O", 0.5246, 0.7187, 0.6261], ["O", 0.2468, 0.5589, 0.5351], ["O", 0.4329, 0.1738, 0.5624], ["O", 0.867, 0.7248, 0.721], ["O", 0.6434, 0.7972, 0.8854], ["O", 0.0375, 0.5562, 0.5298], ["O", 0.4882, 0.1589, 0.8096], ["O", 0.6454, 0.4579, 0.7467], ["Ti", 0.2993, 0.3959, 0.7678], ["O", 0.4013, 0.7422, 0.558], ["O", 0.6338, 0.59, 0.5186], ["Ti", 0.0858, 0.4758, 0.6496], ["Ti", 0.7828, 0.8175, 0.6859], ["Ti", 0.3506, 0.9249, 0.9209], ["N", 0.2445, 0.1986, 0.7341], ["N", 0.8452, 0.038, 0.9329], ["Ti", 0.3495, 0.3641, 0.9261], ["Hf", 0.5423, 0.6579, 0.5705], ["N", 0.2109, 0.1519, 0.5769], ["O", 0.8275, 0.1533, 0.5443], ["Ti", 0.5447, 0.0938, 0.7654], ["O", 0.0926, 0.8801, 0.8174], ["Hf", 0.4666, 0.6663, 0.6798], ["O", 0.4801, 0.9806, 0.9], ["Ti", 0.5406, 0.4233, 0.6114], ["Ti", 0.8065, 0.1501, 0.7324], ["O", 0.1627, 0.7345, 0.5643], ["Ti", 0.3174, 0.4506, 0.6609], ["O", 0.5048, 0.6028, 0.8839], ["Ti", 0.9045, 0.648, 0.7646], ["O", 0.284, 0.2833, 0.8107], ["Ti", 0.1002, 0.8409, 0.6025], ["O", 0.8047, 0.2956, 0.6324], ["Hf", 0.3698, 0.6529, 0.9213], ["O", 0.0023, 0.2637, 0.5885], ["Ti", 0.3191, 0.471, 0.5685], ["O", 0.5531, 0.9471, 0.8031], ["O", 0.3425, 0.1907, 0.8818], ["O", 0.7105, 0.8695, 0.733], ["O", 0.8118, 0.7158, 0.6425], ["Ti", 0.6083, 0.9153, 0.5897], ["Hf", 0.9856, 0.9601, 0.944], ["O", 0.3213, 0.068, 0.9459], ["O", 0.3551, 0.4986, 0.9495], ["O", 0.0029, 0.3554, 0.6683], ["Ti", 0.5777, 0.1649, 0.5656], ["Ti", 0.9886, 0.8018, 0.8507], ["O", 0.8196, 0.6446, 0.5577], ["Ti", 0.669, 0.2455, 0.6397], ["O", 0.081, 0.102, 0.9522], ["N", 0.6044, 0.3073, 0.5879], ["O", 0.054, 0.2203, 0.7725], ["O", 0.2879, 0.3404, 0.5466], ["Hf", 0.207, 0.1321, 0.9031], ["O", 0.9136, 0.279, 0.9707], ["Ti", 0.0758, 0.1705, 0.5544], ["Ti", 0.8682, 0.0342, 0.5632], ["Hf", 0.5266, 0.3624, 0.7299], ["O", 0.6352, 0.7921, 0.5584], ["O", 0.6455, 0.7517, 0.7987], ["O", 0.2058, 0.3219, 0.9216], ["Ti", 0.9332, 0.2422, 0.6369], ["Ti", 0.0377, 0.4536, 0.7801], ["O", 0.732, 0.3217, 0.9181], ["O", 0.9281, 0.3719, 0.8067], ["O", 0.7271, 0.6564, 0.9598], ["O", 0.7311, 0.1389, 0.6835], ["Hf", 0.6886, 0.2498, 0.8665], ["N", 0.0592, 0.959, 0.7244], ["O", 0.5998, 0.6659, 0.7121], ["N", 0.4617, 0.5069, 0.5575], ["O", 0.2645, 0.988, 0.6858], ["N", 0.7772, 0.596, 0.7922], ["O", 0.9843, 0.6646, 0.9618], ["O", 0.3083, 0.5831, 0.87], ["O", 0.96, 0.924, 0.8822], ["O", 0.0941, 0.2151, 0.504], ["O", 0.2275, 0.6599, 0.957], ["O", 0.3815, 0.3685, 0.6173], ["N", 0.9048, 0.7653, 0.807], ["Hf", 0.2108, 0.0547, 0.6283], ["O", 0.0965, 0.8361, 0.9418], ["O", 0.1186, 0.7658, 0.6501], ["O", 0.3237, 0.797, 0.8896], ["Hf", 0.9815, 0.2367, 0.8335], ["O", 0.2028, 0.3646, 0.6698], ["O", 0.8959, 0.0895, 0.6227], ["Hf", 0.604, 0.9401, 0.861], ["N", 0.6361, 0.1127, 0.6153], ["O", 0.6773, 0.0755, 0.8723], ["O", 0.5363, 0.2372, 0.8797], ["N", 0.2254, 0.5238, 0.6185], ["Ti", 0.3709, 0.8259, 0.6055], ["O", 0.247, 0.7263, 0.8097], ["O", 0.1075, 0.5635, 0.6919], ["O", 0.0188, 0.0324, 0.5467], ["O", 0.4989, 0.2026, 0.7266], ["O", 0.5618, 0.001, 0.5468], ["Hf", 0.4275, 0.5183, 0.8321], ["O", 0.4705, 0.9198, 0.6137], ["N", 0.4499, 0.3781, 0.7921], ["O", 0.7366, 0.6061, 0.8837], ["O", 0.2498, 0.9094, 0.5968], ["N", 0.0817, 0.9549, 0.6412], ["O", 0.8939, 0.7268, 0.889], ["Ti", 0.1197, 0.5938, 0.5714], ["O", 0.3765, 0.3967, 0.7153], ["N", 0.4203, 0.2762, 0.9605]]}, "structure_after_r2scan": {"lattice_angstrom": [[12.697, 0.0, 0.0], [0.0, 12.697, 0.0], [0.0, 0.0, 31.965]], "sites_fractional": [["Ga", 0.9811, 0.9674, 0.4892], ["In", 0.2391, 0.2662, 0.4854], ["Ga", 0.9376, 0.4802, 0.4954], ["In", 0.2671, 0.7043, 0.5113], ["Ga", 0.5512, 0.0356, 0.4877], ["In", 0.772, 0.2527, 0.5002], ["Ga", 0.515, 0.4885, 0.4985], ["In", 0.7593, 0.7788, 0.5079], ["Sb", 0.0978, 0.3951, 0.444], ["Sb", 0.383, 0.1252, 0.4487], ["Sb", 0.1275, 0.8477, 0.454], ["Sb", 0.3981, 0.6213, 0.4485], ["Sb", 0.618, 0.3582, 0.4477], ["Sb", 0.8967, 0.1294, 0.4447], ["Sb", 0.628, 0.876, 0.4455], ["Sb", 0.8663, 0.6385, 0.4487], ["Ga", 0.0068, 0.254, 0.3952], ["In", 0.2444, 0.9927, 0.4011], ["Ga", 0.9992, 0.7468, 0.3988], ["In", 0.2522, 0.5057, 0.398], ["Ga", 0.4951, 0.2468, 0.3968], ["In", 0.7579, 0.0077, 0.3968], ["Ga", 0.5033, 0.7541, 0.397], ["In", 0.7427, 0.4996, 0.3996], ["Sb", 0.1164, 0.125, 0.3476], ["Sb", 0.3836, 0.375, 0.3476], ["Sb", 0.1164, 0.625, 0.3476], ["Sb", 0.3836, 0.875, 0.3476], ["Sb", 0.6164, 0.125, 0.3476], ["Sb", 0.8836, 0.375, 0.3476], ["Sb", 0.6164, 0.625, 0.3476], ["Sb", 0.8836, 0.875, 0.3476], ["Ga", 0.0, 0.0, 0.2979], ["In", 0.25, 0.25, 0.2979], ["Ga", 0.0, 0.5, 0.2979], ["In", 0.25, 0.75, 0.2979], ["Ga", 0.5, 0.0, 0.2979], ["In", 0.75, 0.25, 0.2979], ["Ga", 0.5, 0.5, 0.2979], ["In", 0.75, 0.75, 0.2979], ["Sb", 0.1164, 0.375, 0.2483], ["Sb", 0.3836, 0.125, 0.2483], ["Sb", 0.1164, 0.875, 0.2483], ["Sb", 0.3836, 0.625, 0.2483], ["Sb", 0.6164, 0.375, 0.2483], ["Sb", 0.8836, 0.125, 0.2483], ["Sb", 0.6164, 0.875, 0.2483], ["Sb", 0.8836, 0.625, 0.2483], ["Ga", 0.0, 0.25, 0.1986], ["In", 0.25, 0.0, 0.1986], ["Ga", 0.0, 0.75, 0.1986], ["In", 0.25, 0.5, 0.1986], ["Ga", 0.5, 0.25, 0.1986], ["In", 0.75, 0.0, 0.1986], ["Ga", 0.5, 0.75, 0.1986], ["In", 0.75, 0.5, 0.1986], ["Sb", 0.1164, 0.125, 0.149], ["Sb", 0.3836, 0.375, 0.149], ["Sb", 0.1164, 0.625, 0.149], ["Sb", 0.3836, 0.875, 0.149], ["Sb", 0.6164, 0.125, 0.149], ["Sb", 0.8836, 0.375, 0.149], ["Sb", 0.6164, 0.625, 0.149], ["Sb", 0.8836, 0.875, 0.149], ["Ga", 0.0031, 0.9924, 0.0996], ["In", 0.2454, 0.2558, 0.098], ["Ga", 0.0091, 0.4875, 0.0987], ["In", 0.2503, 0.7496, 0.1008], ["Ga", 0.5083, 0.9925, 0.0989], ["In", 0.7567, 0.2475, 0.0964], ["Ga", 0.5019, 0.498, 0.0993], ["In", 0.737, 0.7625, 0.0982], ["Sb", 0.1138, 0.3631, 0.0388], ["Sb", 0.3913, 0.1265, 0.0564], ["Sb", 0.1185, 0.8698, 0.0489], ["Sb", 0.3895, 0.6311, 0.0526], ["Sb", 0.6145, 0.3721, 0.045], ["Sb", 0.8758, 0.0992, 0.0482], ["Sb", 0.621, 0.8878, 0.0397], ["Sb", 0.8808, 0.6219, 0.0595], ["Ga", 0.0133, 0.1846, 0.9949], ["In", 0.2841, 0.9806, 0.0083], ["Ga", 0.9703, 0.7515, 0.0074], ["In", 0.2485, 0.5199, 0.0025], ["Ga", 0.5139, 0.2239, 0.0001], ["In", 0.7259, 0.0469, 0.9801], ["Ga", 0.4696, 0.7771, 0.9986], ["In", 0.7494, 0.5167, 0.0048], ["O", 0.4978, 0.5775, 0.7891], ["O", 0.1015, 0.7117, 0.8691], ["Ti", 0.188, 0.1644, 0.7872], ["O", 0.1306, 0.3708, 0.7481], ["Hf", 0.0944, 0.2417, 0.7057], ["Ti", 0.4141, 0.255, 0.835], ["Ti", 0.9718, 0.0066, 0.6784], ["N", 0.8195, 0.4111, 0.522], ["Ti", 0.6218, 0.614, 0.7656], ["O", 0.8599, 0.9128, 0.5159], ["O", 0.1021, 0.1356, 0.6587], ["Ti", 0.7452, 0.9979, 0.6435], ["O", 0.624, 0.1552, 0.5085], ["Ti", 0.3286, 0.2133, 0.5889], ["O", 0.7522, 0.9005, 0.8342], ["N", 0.1944, 0.7352, 0.7253], ["Hf", 0.7742, 0.4097, 0.776], ["Ti", 0.2277, 0.8404, 0.8413], ["Ti", 0.0941, 0.6864, 0.9301], ["Ti", 0.5972, 0.6581, 0.9135], ["O", 0.9637, 0.7873, 0.5878], ["O", 0.8487, 0.4783, 0.9473], ["O", 0.459, 0.5031, 0.6546], ["O", 0.9633, 0.3233, 0.8876], ["Hf", 0.3559, 0.0992, 0.7042], ["Ti", 0.9007, 0.6639, 0.6044], ["Ti", 0.7564, 0.9427, 0.7736], ["N", 0.8545, 0.9167, 0.6747], ["O", 0.5773, 0.328, 0.6669], ["O", 0.3158, 0.573, 0.7037], ["N", 0.582, 0.1206, 0.9663], ["Hf", 0.1584, 0.5731, 0.8374], ["Hf", 0.7532, 0.7069, 0.8362], ["Ti", 0.8608, 0.3399, 0.9291], ["N", 0.4391, 0.9817, 0.7367], ["N", 0.0078, 0.5544, 0.6129], ["Ti", 0.7388, 0.5106, 0.5504], ["Hf", 0.4639, 0.1295, 0.9225], ["O", 0.3284, 0.7301, 0.6526], ["O", 0.218, 0.9628, 0.8832], ["O", 0.0402, 0.5825, 0.7918], ["Ti", 0.041, 0.9814, 0.7842], ["O", 0.9073, 0.8691, 0.9873], ["N", 0.1089, 0.4107, 0.833], ["N", 0.2809, 0.5135, 0.7889], ["N", 0.6877, 0.0738, 0.7677], ["O", 0.3337, 0.8864, 0.8097], ["O", 0.7534, 0.941, 0.5861], ["O", 0.9575, 0.0522, 0.8255], ["O", 0.9345, 0.1539, 0.697], ["O", 0.9085, 0.483, 0.7469], ["Ti", 0.8271, 0.6154, 0.9244], ["Ti", 0.2919, 0.6602, 0.7584], ["O", 0.3382, 0.1361, 0.6435], ["N", 0.361, 0.8599, 0.9733], ["O", 0.1142, 0.1768, 0.8555], ["N", 0.4958, 0.6913, 0.9514], ["Ti", 0.1493, 0.8692, 0.6941], ["O", 0.4018, 0.3773, 0.873], ["O", 0.1767, 0.0246, 0.7932], ["O", 0.6984, 0.3406, 0.8239], ["O", 0.4096, 0.7405, 0.7421], ["Ti", 0.2003, 0.649, 0.679], ["Ti", 0.4391, 0.8692, 0.7705], ["O", 0.6624, 0.8828, 0.6504], ["Hf", 0.8316, 0.0195, 0.8698], ["Ti", 0.0967, 0.3881, 0.8883], ["O", 0.8328, 0.1776, 0.8572], ["O", 0.8746, 0.0102, 0.7544], ["O", 0.7732, 0.2739, 0.7412], ["O", 0.6401, 0.5111, 0.5967], ["O", 0.0965, 0.5274, 0.9005], ["O", 0.518, 0.698, 0.6259], ["O", 0.2434, 0.5395, 0.5344], ["O", 0.4286, 0.1497, 0.5607], ["O", 0.8581, 0.7077, 0.721], ["O", 0.634, 0.7819, 0.885], ["O", 0.0346, 0.5465, 0.5285], ["O", 0.4733, 0.14, 0.808], ["O", 0.6337, 0.4463, 0.7467], ["Ti", 0.2946, 0.377, 0.767], ["O", 0.3963, 0.7256, 0.5577], ["O", 0.6321, 0.5753, 0.5184], ["Ti", 0.0812, 0.4583, 0.6491], ["Ti", 0.774, 0.7982, 0.6859], ["Ti", 0.3417, 0.9102, 0.9203], ["N", 0.2406, 0.1805, 0.7331], ["N", 0.8389, 0.0288, 0.9324], ["Ti", 0.3394, 0.3511, 0.9254], ["Hf", 0.5384, 0.6441, 0.57], ["N", 0.2096, 0.1329, 0.5774], ["O", 0.8228, 0.1333, 0.5443], ["Ti", 0.5386, 0.0742, 0.7662], ["O", 0.0846, 0.8656, 0.817], ["Hf", 0.4602, 0.6477, 0.6801], ["O", 0.4704, 0.965, 0.898], ["Ti", 0.5371, 0.4075, 0.6115], ["Ti", 0.7959, 0.1394, 0.7308], ["O", 0.1602, 0.7185, 0.5641], ["Ti", 0.3123, 0.4308, 0.6602], ["O", 0.4953, 0.5883, 0.8818], ["Ti", 0.895, 0.6321, 0.7649], ["O", 0.2736, 0.2704, 0.8103], ["Ti", 0.0963, 0.8232, 0.6036], ["O", 0.7994, 0.2738, 0.6297], ["Hf", 0.3596, 0.6385, 0.9201], ["O", 0.0003, 0.2445, 0.5871], ["Ti", 0.3166, 0.4527, 0.5683], ["O", 0.5463, 0.9334, 0.8024], ["O", 0.3347, 0.1722, 0.8794], ["O", 0.7087, 0.8584, 0.7342], ["O", 0.8068, 0.6987, 0.6422], ["Ti", 0.6028, 0.9035, 0.587], ["Hf", 0.9786, 0.9495, 0.9441], ["O", 0.314, 0.0548, 0.9451], ["O", 0.3447, 0.4849, 0.949], ["O", 0.9986, 0.3363, 0.6664], ["Ti", 0.5734, 0.1491, 0.5643], ["Ti", 0.9783, 0.788, 0.8502], ["O", 0.8183, 0.628, 0.5576], ["Ti", 0.6642, 0.2259, 0.639], ["O", 0.0751, 0.091, 0.9522], ["N", 0.5986, 0.2889, 0.5875], ["O", 0.049, 0.1845, 0.7711], ["O", 0.2873, 0.3209, 0.546], ["Hf", 0.1991, 0.1192, 0.9031], ["O", 0.9114, 0.2686, 0.9709], ["Ti", 0.0758, 0.1517, 0.5537], ["Ti", 0.8658, 0.0159, 0.5637], ["Hf", 0.5211, 0.3431, 0.7294], ["O", 0.6303, 0.7776, 0.557], ["O", 0.6296, 0.7328, 0.7994], ["O", 0.1971, 0.3026, 0.9198], ["Ti", 0.9294, 0.2227, 0.6352], ["Ti", 0.0277, 0.4364, 0.7794], ["O", 0.7282, 0.3027, 0.9174], ["O", 0.9197, 0.3452, 0.8016], ["O", 0.7175, 0.6457, 0.9592], ["O", 0.7229, 0.1179, 0.6822], ["Hf", 0.6827, 0.2332, 0.8661], ["N", 0.0548, 0.9428, 0.725], ["O", 0.5954, 0.6551, 0.7118], ["N", 0.4584, 0.4907, 0.5571], ["O", 0.2595, 0.9702, 0.6865], ["N", 0.7659, 0.5806, 0.792], ["O", 0.9737, 0.655, 0.9604], ["O", 0.2982, 0.5669, 0.869], ["O", 0.9508, 0.9093, 0.8829], ["O", 0.0987, 0.192, 0.5029], ["O", 0.2188, 0.6474, 0.9561], ["O", 0.3777, 0.3509, 0.6167], ["N", 0.8941, 0.7519, 0.8062], ["Hf", 0.2063, 0.0371, 0.6296], ["O", 0.0887, 0.8241, 0.9406], ["O", 0.1156, 0.7458, 0.6501], ["O", 0.3137, 0.782, 0.889], ["Hf", 0.9737, 0.2164, 0.8318], ["O", 0.1978, 0.3466, 0.6702], ["O", 0.8938, 0.0699, 0.6226], ["Hf", 0.5957, 0.9238, 0.8605], ["N", 0.6319, 0.0922, 0.6136], ["O", 0.6681, 0.0584, 0.8728], ["O", 0.5291, 0.2209, 0.8772], ["N", 0.2214, 0.5056, 0.6181], ["Ti", 0.3655, 0.8073, 0.6057], ["O", 0.2379, 0.7085, 0.8099], ["O", 0.0999, 0.5456, 0.6914], ["O", 0.0167, 0.0156, 0.5465], ["O", 0.4942, 0.182, 0.7259], ["O", 0.5608, 0.9855, 0.5436], ["Hf", 0.4167, 0.5026, 0.8318], ["O", 0.4671, 0.9008, 0.6114], ["N", 0.441, 0.3606, 0.7911], ["O", 0.7272, 0.5901, 0.8832], ["O", 0.2447, 0.8921, 0.5978], ["N", 0.0768, 0.9369, 0.6426], ["O", 0.8813, 0.7138, 0.8873], ["Ti", 0.118, 0.5774, 0.5705], ["O", 0.3725, 0.3764, 0.7143], ["N", 0.4139, 0.2625, 0.9576]]}, "definitions": "The barrier for holes is the channel's valence edge less the insulator's, and that for electrons is the insulator's conduction edge less the channel's. By our own rule, the glass's valence edge passes over one filled level for every 20 anions, which in oxides usually puts it 0.2 to 0.7 eV under the highest, and with nitrogen can put it further. Its conduction edge passes over up to as many empty levels that are spread over fewer than ten atoms.", "notes_on_the_results": {"caveats": ["The channel has next to no gap in this calculation, and any that the real one has would lower the barrier for electrons."]}, "run_times": ["r²SCAN and HSE06 on the channel's crystal in our DFT code (8 atoms): 296 s on 16 vCPUs (Intel Xeon).", "melt, quench and vibrations of the glass with PET-MAD, 6 runs (104 atoms): 1,839 to 2,448 s each on 4 vCPUs (AMD EPYC).", "r²SCAN relaxation of the glass in our DFT code, 6 runs (104 atoms): 290 to 1,022 s each on 16 vCPUs (AMD EPYC, Intel Xeon).", "levels of the glass in our DFT code, once with HSE06 and twice with dielectric-dependent PBE0, 6 runs (104 atoms): 372 to 764 s each on 16 vCPUs (AMD EPYC, Intel Xeon).", "melt and quench of the insulator on the channel with PET-MAD, 10 runs (268 atoms): 1,171 to 1,939 s each on 16 vCPUs (AMD EPYC).", "r²SCAN relaxation of the stack in our DFT code, 10 runs (268 atoms): 574 to 1,452 s each on 16 vCPUs (AMD EPYC, Intel Xeon)."]}